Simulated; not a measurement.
{"material": "amorphous SiO₂/largely crystalline HfO₂ with an oxide layer of 75% Tl and 25% La", "family": "dipole layers between amorphous silica and largely crystalline hafnia", "design": {"dopant": "Tl", "codopant": "La", "share": 25}, "added_cations_1e14_per_cm2": {"La": 1.81, "Tl": 5.44}, "method": "Learned potentials made this structure. NEP89 quenched the two films, and PET-MAD relaxed them, and then, with every mass set to 25 u, melted the middle of the stack at 5000 K, held it at 3200 K for 4.5 ps, cooled it to 1400 K in 9 ps and then to 100 K, and relaxed it. r²SCAN at 500 eV (PAW, Γ point, dipole correction) then relaxed it for up to 12 steps, towards 0.12 eV/Å. Atoms tagged 0 stayed where the potentials put them, and those tagged 2 moved as one body. The undoped stacks' and crystalline oxides' values were calculated beforehand in the DFT code, with the same PAW files. A threshold shift is the vacuum step of a blank, which is the same stack with a layer of HfO₂, less this stack's.", "check_against_measurements": "This method missed its check: for six elements, differences between mean shifts were 0.32 V off, where 0.25 was allowed and predicting no change gives 0.44. That supports a large change's direction, and not its size. The other quantities are unchecked. No measured shift was compared for Tl.", "limits": "There is no silicon channel, gate metal or fixed charge, and the layer was put at the interface by hand. The potentials have no explicit long-range electrostatics. PET-MAD's energies favour large dipoles more than r²SCAN's do, so it probably exaggerates differences between layers. The slab's free faces can set its gap. The melt's height is fixed by an assumed volume for each oxide, which the added thickness mostly repeats.", "note": "This is one small glass. Its step scatters from glass to glass by 0.6 to 1.2 V, depending on the layer, so only the mean of many is a prediction. A state's shares are as the DFT code divides it among the atoms, and another division would give other shares.", "zero_of_the_shifts": "The blank only adds HfO₂ to HfO₂, which should shift nothing, yet its vacuum step lies 0.26 ± 0.05 V from that of the stack with no layer, for an unknown cause. So the zero of these shifts is unsure by about that much, and those from the blank were mostly more negative than the measured ones.", "threshold_shift_of_all_cells_V": {"mean": -1.09, "standard_error": 0.087, "cells": 125, "mean_from_the_stack_with_no_layer": -0.82}, "r2SCAN": {"vacuum_step_hafnia_less_silica_eV": -0.539, "slab_gap_eV": 3.025, "highest_filled_state_shares": {"O": 0.62, "Si": 0.02, "Hf": 0.03, "Tl": 0.32, "La": 0.0}, "lowest_empty_state_shares": {"O": 0.26, "Si": 0.01, "Hf": 0.01, "Tl": 0.69, "La": 0.03}, "threshold_shift_V": -1.151, "largest_force_left_eV_per_angstrom": 0.335, "dopants": {"La": {"effective_coordination_number": 4.85, "oxygen_bond_angstrom": 2.403, "share_of_its_oxygens_on_Si": 0.5, "share_of_its_oxygens_on_Hf": 0.5}, "Tl": {"effective_coordination_number": 2.74, "oxygen_bond_angstrom": 2.601, "share_of_its_oxygens_on_Si": 0.38, "share_of_its_oxygens_on_Hf": 0.62}}, "Si_O_Si_bridges": 45, "oxygens_on_one_Si": 6, "O_O_bonds": 0}, "structure_from_the_learned_potentials": {"cell_angstrom": [10.5, 10.5, 29.0], "elements": "O O O O O O O O O Si O O Si Si O Si Si Si O O O O O O O Si O O O O O Si O O O O O O O O O O Si Si Si O Si O O O Si O O O Si Si O O Si Si Si O Si O Si Si O O Si O Si Si O Hf O O O O O O O Hf Hf O O O Hf Hf O Hf O O O Hf Hf O Hf O O O Hf O O O O O O Hf O O O O Hf O O Hf O Hf Hf O O O O Hf O Hf O O O O O Hf O Hf Hf O Hf Hf O Hf O Hf O O Tl La La Tl Tl Tl O Tl O O O Tl O O", "tags": "10010001001010111010110111011000110111100011001000000010111011111011000022212112122111212112221111111212121121222111112212211211122222122122212211111111111111", "positions_angstrom": [[4.343, 0.895, 9.357], [7.977, 2.748, 6.737], [0.426, 9.484, 7.32], [9.636, 0.907, 14.211], [2.584, 2.646, 5.61], [4.185, 0.449, 6.071], [9.515, 9.741, 5.133], [1.505, 5.759, 9.676], [2.039, 4.202, 7.636], [7.746, 1.691, 7.933], [10.163, 9.91, 12.104], [6.371, 1.012, 7.476], [2.755, 1.35, 9.337], [0.568, 9.525, 5.693], [5.177, 4.31, 13.058], [5.33, 5.187, 9.505], [1.811, 6.488, 11.161], [9.56, 9.828, 8.107], [6.742, 0.106, 10.096], [1.297, 8.131, 5.196], [8.755, 6.043, 9.924], [2.245, 0.428, 10.631], [8.597, 4.931, 5.496], [8.75, 7.737, 11.775], [7.67, 2.353, 9.43], [2.319, 1.114, 12.141], [0.085, 3.268, 6.108], [7.152, 5.483, 11.866], [5.693, 6.64, 10.134], [8.351, 9.051, 7.352], [9.152, 0.88, 7.937], [5.559, 10.349, 6.729], [3.509, 2.318, 12.204], [0.748, 7.704, 11.224], [2.138, 6.81, 7.372], [2.444, 0.181, 13.404], [9.673, 9.258, 9.628], [6.129, 2.18, 11.705], [1.732, 5.222, 12.108], [9.245, 4.48, 8.08], [2.243, 1.184, 7.762], [7.773, 6.522, 7.447], [8.59, 6.118, 11.545], [4.796, 7.512, 11.165], [9.147, 3.828, 6.572], [1.614, 5.299, 5.313], [4.841, 3.195, 11.883], [8.038, 7.598, 5.11], [1.598, 0.23, 5.36], [6.657, 4.666, 8.707], [1.607, 3.85, 6.118], [4.051, 5.562, 8.63], [10.165, 6.702, 6.476], [6.602, 9.758, 5.589], [7.274, 1.504, 10.768], [1.216, 6.734, 6.036], [2.248, 2.798, 9.8], [5.254, 7.053, 12.673], [5.288, 10.067, 9.487], [2.69, 1.112, 6.193], [6.117, 5.695, 13.088], [3.243, 7.167, 11.042], [9.95, 8.658, 11.121], [4.896, 9.047, 10.683], [9.876, 0.918, 12.651], [8.066, 5.465, 8.627], [4.802, 4.057, 10.521], [8.645, 1.467, 11.665], [8.619, 6.443, 6.074], [5.19, 9.317, 7.961], [2.451, 5.576, 8.384], [8.099, 9.102, 5.74], [5.544, 3.937, 22.072], [4.074, 7.438, 23.46], [2.778, 2.191, 23.835], [4.497, 3.347, 18.623], [5.221, 9.187, 23.885], [4.636, 2.246, 15.724], [5.222, 0.482, 19.351], [8.073, 3.939, 21.882], [9.312, 5.829, 19.734], [6.66, 5.687, 22.363], [1.41, 2.19, 22.36], [2.075, 2.138, 20.204], [6.812, 5.526, 20.263], [9.856, 3.499, 18.623], [1.411, 9.189, 22.358], [0.19, 5.51, 18.239], [10.472, 2.187, 23.886], [3.152, 0.358, 19.806], [5.284, 9.951, 16.828], [2.779, 9.192, 23.832], [2.778, 5.693, 23.834], [4.074, 0.437, 23.462], [8.331, 3.998, 19.781], [3.784, 7.672, 17.859], [5.525, 5.2, 18.537], [6.892, 9.134, 20.152], [1.839, 4.435, 17.875], [7.182, 1.225, 17.694], [5.272, 8.852, 18.483], [2.824, 7.439, 21.875], [1.526, 9.407, 20.04], [5.219, 5.687, 23.885], [8.979, 8.329, 18.489], [8.028, 5.69, 23.839], [7.292, 4.224, 18.096], [5.022, 1.462, 17.477], [0.294, 3.94, 22.073], [6.429, 7.176, 18.364], [0.295, 7.44, 22.072], [10.472, 9.189, 23.885], [9.325, 7.439, 23.465], [1.495, 5.62, 20.202], [9.408, 5.653, 16.68], [7.586, 4.95, 16.124], [9.425, 0.477, 19.087], [0.104, 9.377, 18.504], [4.073, 3.936, 23.463], [8.074, 0.439, 21.881], [5.56, 5.273, 16.578], [8.03, 2.191, 23.84], [8.076, 7.438, 21.881], [2.747, 3.973, 19.593], [3.958, 5.713, 19.712], [6.661, 2.189, 22.365], [3.092, 0.8, 17.884], [7.142, 2.346, 20.289], [3.968, 8.931, 20.029], [2.824, 0.439, 21.876], [5.546, 0.439, 22.073], [9.327, 0.438, 23.464], [0.295, 0.439, 22.069], [1.409, 5.69, 22.359], [2.689, 7.358, 19.562], [5.221, 2.188, 23.89], [6.662, 9.188, 22.362], [7.503, 0.553, 19.587], [5.548, 7.438, 22.072], [9.324, 3.938, 23.467], [8.03, 9.191, 23.838], [7.901, 7.313, 19.74], [2.821, 3.939, 21.878], [10.471, 5.689, 23.888], [6.595, 1.284, 14.497], [0.389, 3.74, 10.6], [9.369, 1.801, 16.898], [0.157, 8.981, 14.776], [2.138, 1.596, 15.487], [3.788, 8.525, 15.44], [0.249, 10.279, 16.787], [3.628, 4.51, 15.479], [0.732, 1.851, 12.21], [8.073, 3.204, 15.506], [1.045, 7.429, 18.276], [0.351, 4.871, 14.298], [6.957, 5.884, 14.416], [9.662, 5.11, 12.137]]}, "structure_after_r2SCAN": {"cell_angstrom": [10.5, 10.5, 29.0], "elements": "O O O O O O O O O Si O O Si Si O Si Si Si O O O O O O O Si O O O O O Si O O O O O O O O O O Si Si Si O Si O O O Si O O O Si Si O O Si Si Si O Si O Si Si O O Si O Si Si O Hf O O O O O O O Hf Hf O O O Hf Hf O Hf O O O Hf Hf O Hf O O O Hf O O O O O O Hf O O O O Hf O O Hf O Hf Hf O O O O Hf O Hf O O O O O Hf O Hf Hf O Hf Hf O Hf O Hf O O Tl La La Tl Tl Tl O Tl O O O Tl O O", "tags": "10010001001010111010110111011000110111100011001000000010111011111011000022212112122111212112221111111212121121222111112212211211122222122122212211111111111111", "positions_angstrom": [[4.32, 0.893, 9.363], [7.977, 2.748, 6.737], [0.426, 9.484, 7.32], [9.298, 0.979, 14.134], [2.584, 2.646, 5.61], [4.185, 0.449, 6.071], [9.515, 9.741, 5.133], [1.468, 5.761, 9.65], [2.039, 4.202, 7.636], [7.746, 1.691, 7.933], [10.04, 9.852, 12.178], [6.371, 1.012, 7.476], [2.725, 1.343, 9.341], [0.568, 9.525, 5.693], [4.993, 4.298, 13.021], [5.326, 5.165, 9.499], [1.785, 6.56, 11.086], [9.56, 9.828, 8.107], [6.736, 0.117, 10.079], [1.297, 8.131, 5.196], [8.687, 5.932, 10.003], [2.198, 0.383, 10.6], [8.597, 4.931, 5.496], [8.661, 7.726, 11.738], [7.6, 2.377, 9.4], [2.324, 0.998, 12.135], [0.085, 3.268, 6.108], [7.062, 5.52, 12.035], [5.68, 6.614, 10.153], [8.351, 9.051, 7.352], [9.152, 0.88, 7.937], [5.559, 10.349, 6.729], [3.478, 2.253, 12.162], [0.682, 7.722, 11.194], [2.138, 6.81, 7.372], [2.598, 0.035, 13.344], [9.637, 9.28, 9.637], [6.118, 2.176, 11.709], [1.796, 5.342, 12.093], [9.245, 4.48, 8.08], [2.243, 1.184, 7.762], [7.773, 6.522, 7.447], [8.505, 6.094, 11.62], [4.727, 7.526, 11.096], [9.147, 3.828, 6.572], [1.614, 5.299, 5.313], [4.8, 3.156, 11.849], [8.038, 7.598, 5.11], [1.598, 0.23, 5.36], [6.657, 4.666, 8.707], [1.607, 3.85, 6.118], [4.051, 5.562, 8.63], [10.165, 6.702, 6.476], [6.602, 9.758, 5.589], [7.252, 1.523, 10.744], [1.216, 6.734, 6.036], [2.199, 2.773, 9.814], [5.038, 7.05, 12.624], [5.283, 10.082, 9.478], [2.69, 1.112, 6.193], [5.872, 5.707, 13.112], [3.176, 7.281, 10.83], [9.874, 8.651, 11.122], [4.918, 9.062, 10.678], [9.766, 0.888, 12.632], [8.066, 5.465, 8.627], [4.79, 4.012, 10.483], [8.684, 1.501, 11.534], [8.619, 6.443, 6.074], [5.19, 9.317, 7.961], [2.451, 5.576, 8.384], [8.099, 9.102, 5.74], [4.46, 3.751, 22.1], [2.991, 7.252, 23.487], [1.695, 2.005, 23.862], [3.436, 3.235, 18.558], [4.137, 9.001, 23.913], [3.865, 2.045, 15.764], [4.2, 0.27, 19.38], [6.99, 3.753, 21.91], [8.241, 5.59, 19.833], [5.577, 5.501, 22.391], [0.326, 2.004, 22.387], [1.009, 1.932, 20.241], [5.683, 5.412, 20.267], [8.674, 3.292, 18.662], [0.327, 9.003, 22.385], [-0.844, 5.347, 18.365], [9.388, 2.001, 23.914], [2.101, 0.164, 19.841], [4.165, 9.742, 16.841], [1.696, 9.006, 23.86], [1.694, 5.507, 23.861], [2.99, 0.251, 23.49], [7.138, 3.839, 19.793], [3.006, 7.14, 17.97], [4.344, 5.271, 18.384], [5.836, 8.917, 20.14], [0.72, 4.188, 17.95], [6.146, 1.035, 17.754], [4.289, 8.648, 18.471], [1.74, 7.253, 21.903], [0.476, 9.253, 20.089], [4.135, 5.501, 23.913], [8.07, 7.998, 18.554], [6.945, 5.504, 23.866], [6.123, 4.17, 18.111], [4.008, 1.434, 17.605], [-0.79, 3.754, 22.101], [5.545, 7.037, 18.261], [-0.789, 7.254, 22.1], [9.389, 9.003, 23.913], [8.241, 7.253, 23.493], [0.434, 5.42, 20.242], [8.465, 5.493, 16.731], [6.636, 4.776, 16.214], [8.354, 0.191, 19.137], [-0.902, 9.146, 18.542], [2.989, 3.75, 23.491], [6.991, 0.253, 21.908], [4.549, 5.109, 16.394], [6.947, 2.005, 23.868], [6.992, 7.252, 21.908], [1.706, 3.749, 19.619], [2.909, 5.444, 19.827], [5.578, 2.003, 22.393], [2.081, 0.734, 17.958], [6.025, 2.158, 20.308], [2.905, 8.724, 19.941], [1.74, 0.253, 21.904], [4.462, 0.253, 22.1], [8.243, 0.252, 23.491], [-0.788, 0.253, 22.096], [0.326, 5.504, 22.387], [1.71, 7.083, 19.625], [4.137, 2.002, 23.917], [5.578, 9.002, 22.39], [6.439, 0.358, 19.655], [4.464, 7.252, 22.099], [8.24, 3.752, 23.494], [6.946, 9.005, 23.865], [6.871, 7.095, 19.786], [1.738, 3.753, 21.906], [9.388, 5.503, 23.915], [5.306, 0.673, 14.524], [0.509, 3.795, 10.933], [8.347, 1.588, 17.025], [-1.549, 8.796, 14.835], [1.322, 1.066, 15.456], [2.977, 8.31, 15.209], [-0.805, 10.045, 16.819], [2.786, 4.197, 15.149], [0.734, 1.707, 12.318], [7.24, 3.082, 15.544], [0.136, 7.223, 18.304], [-0.845, 4.191, 14.695], [6.481, 5.952, 14.548], [9.581, 5.154, 12.31]]}, "run_times": ["melt and quench of 2 cells with the learned potential PET-MAD, 64 runs (158 atoms): 2,806 to 4,915 s each on 4 vCPUs (AMD EPYC, Intel Xeon).", "r²SCAN relaxation, 125 runs (158 atoms): 82 to 870 s each on 16 vCPUs (AMD EPYC, Intel Xeon).", "HSE06 single point, 4 runs (158 atoms): 416 to 994 s each on 16 vCPUs (AMD EPYC, Intel Xeon)."]}